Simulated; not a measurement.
{"series": "Te on As in GaAs", "what_changes": "the dopant's concentration, and with it the shape of its ordered array", "about": "These values are gathered from the members' own records, and the series may have further members that aren't given here. A pair of members is compared in the methods that have both. The methods disagree on it if two put it in opposite orders, each by more than any stated margin, and it's otherwise too close to tell if one is within that margin. Signs are counted likewise. A percentage is null where the mean size is within the margin. Agreement between methods doesn't show that they're right.", "quantities": [{"quantity": "free electrons for each dopant, with holes negative", "methods_and_checks": ["Plane-wave PAW calculations in VASP 6.6.1 (our patched build) of ordered supercells with the undoped lattice, on r²SCAN's structures (with rVV10 in a layered host), with no spin–orbit coupling. Our own script unfolds their bands onto the host's."], "members": [{"member": "1.56% of the As sites (3.4×10²⁰ cm⁻³)", "r²SCAN": 1.0, "TASK": 1.0, "LAK": 1.0}, {"member": "3.12% of the As sites (6.9×10²⁰ cm⁻³)", "HSE06": 1.0, "r²SCAN": 1.0, "TASK": 1.0, "LAK": 1.0}, {"member": "3.7% of the As sites (8.1×10²⁰ cm⁻³)", "HSE06": 1.0, "r²SCAN": 1.0, "TASK": 1.0, "LAK": 1.0}, {"member": "6.25% of the As sites (1.4×10²¹ cm⁻³)", "HSE06": 1.0, "r²SCAN": 1.0, "TASK": 1.0, "LAK": 1.0}], "agreement": {"margin": 0.15, "all methods": {"on_each_member's_sign": {"agree": 4, "disagree": 0}, "on_each_pair's_order": {"agree": 0, "disagree": 0, "too_close_to_tell": 6}}, "TASK against r²SCAN": {"on_each_member's_sign": {"agree": 4, "disagree": 0}, "on_each_pair's_order": {"agree": 0, "disagree": 0, "too_close_to_tell": 6}, "mean_difference": 0.0, "mean_absolute_difference_as_percent_of_the_mean_size": 0.0, "mean_absolute_difference_in_changes_between_members_as_percent_of_their_mean_size": null}, "LAK against r²SCAN": {"on_each_member's_sign": {"agree": 4, "disagree": 0}, "on_each_pair's_order": {"agree": 0, "disagree": 0, "too_close_to_tell": 6}, "mean_difference": 0.0, "mean_absolute_difference_as_percent_of_the_mean_size": 0.0, "mean_absolute_difference_in_changes_between_members_as_percent_of_their_mean_size": null}, "HSE06 against r²SCAN": {"on_each_member's_sign": {"agree": 3, "disagree": 0}, "on_each_pair's_order": {"agree": 0, "disagree": 0, "too_close_to_tell": 3}, "mean_difference": 0.0, "mean_absolute_difference_as_percent_of_the_mean_size": 0.0, "mean_absolute_difference_in_changes_between_members_as_percent_of_their_mean_size": null}}}, {"quantity": "the change in the gap between the host's band edges, at the undoped lattice, in eV", "methods_and_checks": ["Plane-wave PAW calculations in VASP 6.6.1 (our patched build) of ordered supercells with the undoped lattice, on r²SCAN's structures (with rVV10 in a layered host), with no spin–orbit coupling. Our own script unfolds their bands onto the host's. None of these functionals has the carriers' dynamical screening, which narrows a real doped crystal's gap, and only the hybrid has part of their exchange. The gap's narrowing by carriers missed our check: for Si in β-Ga₂O₃ and Zn in GaAs, HSE06 gave only about 12% of that inferred from measurements, and the meta-GGAs about 5%. For 11 isovalent dopants in tetrahedral hosts and In₂O₃, HSE06's change of gap, with the lattice free, always had the measured sign, and a median error of 0.02 eV, or 18% (15 to 34% in the meta-GGAs). It missed our check on the differences between one host's dopants. The array's shape matters. For 147 dopants in two shapes of cell, scaled to one concentration, r²SCAN's change of gap differed by a median of 0.012 eV (28% of it), and for one in ten by over 0.04 eV, or more than its own size. The edges are the host's own, at Γ and at Γ, and each is the mean of any states that the dopant splits, at one k-point of the cell. Its own states, a split-off one or another valley may lie further into the gap."], "members": [{"member": "1.56% of the As sites (3.4×10²⁰ cm⁻³)", "r²SCAN": 0.013, "TASK": 0.009, "LAK": 0.007}, {"member": "3.12% of the As sites (6.9×10²⁰ cm⁻³)", "HSE06": 0.017, "r²SCAN": 0.029, "TASK": 0.01, "LAK": 0.017}, {"member": "3.7% of the As sites (8.1×10²⁰ cm⁻³)", "HSE06": 0.0, "r²SCAN": 0.034, "TASK": 0.026, "LAK": 0.024}, {"member": "6.25% of the As sites (1.4×10²¹ cm⁻³)", "HSE06": 0.056, "r²SCAN": 0.065, "TASK": 0.052, "LAK": 0.048}], "agreement": {"margin": 0.01, "all methods": {"on_each_member's_sign": {"agree": 1, "disagree": 0, "too_close_to_tell": 3}, "on_each_pair's_order": {"agree": 4, "disagree": 1, "too_close_to_tell": 1}}, "TASK against r²SCAN": {"on_each_member's_sign": {"agree": 2, "disagree": 0, "too_close_to_tell": 2}, "on_each_pair's_order": {"agree": 4, "disagree": 0, "too_close_to_tell": 2}, "mean_difference": -0.011, "mean_absolute_difference_as_percent_of_the_mean_size": 31.2, "mean_absolute_difference_in_changes_between_members_as_percent_of_their_mean_size": 31.1}, "LAK against r²SCAN": {"on_each_member's_sign": {"agree": 3, "disagree": 0, "too_close_to_tell": 1}, "on_each_pair's_order": {"agree": 4, "disagree": 0, "too_close_to_tell": 2}, "mean_difference": -0.0113, "mean_absolute_difference_as_percent_of_the_mean_size": 31.9, "mean_absolute_difference_in_changes_between_members_as_percent_of_their_mean_size": 21.7}, "HSE06 against r²SCAN": {"on_each_member's_sign": {"agree": 2, "disagree": 0, "too_close_to_tell": 1}, "on_each_pair's_order": {"agree": 2, "disagree": 0, "too_close_to_tell": 1}, "mean_difference": -0.0183, "mean_absolute_difference_as_percent_of_the_mean_size": 43.0, "mean_absolute_difference_in_changes_between_members_as_percent_of_their_mean_size": 69.4}}}, {"quantity": "the Fermi level's depth into the conduction band, in eV", "methods_and_checks": ["Plane-wave PAW calculations in VASP 6.6.1 (our patched build) of ordered supercells with the undoped lattice, on r²SCAN's structures (with rVV10 in a layered host), with no spin–orbit coupling. Our own script unfolds their bands onto the host's. The rise of the absorption edge, or of the Fermi level over the valence edge, missed our check: for 10 donors in oxides and GaN, HSE06's was always above the measured one, by a median of 0.24 eV, or 82%, and the meta-GGAs' by 0.23 to 0.29 eV. It had the right order in 39 of the 41 pairs of one lab's samples that differ by over 0.05 eV. Between two shapes of cell, for 120 donors and acceptors in r²SCAN, the dopant's effect on the Fermi level differed by a median of 0.006 eV (2% of its depth), and for one in ten by over 0.04 eV (9%). Its effect on the mass differed by under 4% of the mass for nine in ten."], "members": [{"member": "1.56% of the As sites (3.4×10²⁰ cm⁻³)", "r²SCAN": 0.611, "TASK": 0.526, "LAK": 0.468}, {"member": "3.12% of the As sites (6.9×10²⁰ cm⁻³)", "HSE06": 0.715, "r²SCAN": 0.725, "TASK": 0.638, "LAK": 0.575}, {"member": "3.7% of the As sites (8.1×10²⁰ cm⁻³)", "HSE06": 0.748, "r²SCAN": 0.746, "TASK": 0.655, "LAK": 0.587}, {"member": "6.25% of the As sites (1.4×10²¹ cm⁻³)", "HSE06": 0.792, "r²SCAN": 0.82, "TASK": 0.754, "LAK": 0.652}], "agreement": {"margin": 0.03, "all methods": {"on_each_member's_sign": {"agree": 4, "disagree": 0}, "on_each_pair's_order": {"agree": 5, "disagree": 0, "too_close_to_tell": 1}}, "TASK against r²SCAN": {"on_each_member's_sign": {"agree": 4, "disagree": 0}, "on_each_pair's_order": {"agree": 5, "disagree": 0, "too_close_to_tell": 1}, "mean_difference": -0.0822, "mean_absolute_difference_as_percent_of_the_mean_size": 11.3, "mean_absolute_difference_in_changes_between_members_as_percent_of_their_mean_size": 11.9}, "LAK against r²SCAN": {"on_each_member's_sign": {"agree": 4, "disagree": 0}, "on_each_pair's_order": {"agree": 5, "disagree": 0, "too_close_to_tell": 1}, "mean_difference": -0.155, "mean_absolute_difference_as_percent_of_the_mean_size": 21.4, "mean_absolute_difference_in_changes_between_members_as_percent_of_their_mean_size": 13.0}, "HSE06 against r²SCAN": {"on_each_member's_sign": {"agree": 3, "disagree": 0}, "on_each_pair's_order": {"agree": 2, "disagree": 0, "too_close_to_tell": 1}, "mean_difference": -0.012, "mean_absolute_difference_as_percent_of_the_mean_size": 1.7, "mean_absolute_difference_in_changes_between_members_as_percent_of_their_mean_size": 31.6}}}, {"quantity": "the electrons' optical mass, in free electron masses", "methods_and_checks": ["Plane-wave PAW calculations in VASP 6.6.1 (our patched build) of ordered supercells with the undoped lattice, on r²SCAN's structures (with rVV10 in a layered host), with no spin–orbit coupling. Our own script unfolds their bands onto the host's. The masses missed our check against measured plasma energies: for 10 pairs of host and dopant, HSE06's median error was 32%, and the meta-GGAs' 19 to 34%. In HSE06, Mo in In₂O₃ got no mass, and counts as a miss. P in Ge was within 1%, Sn in In₂O₃ about 10% too light, C in GaAs 45% too heavy, and Nb in SrTiO₃ 65% too light. Two labs' masses for Al in ZnO themselves differ by a factor of 1.8. Between two shapes of cell, for 120 donors and acceptors in r²SCAN, the dopant's effect on the Fermi level differed by a median of 0.006 eV (2% of its depth), and for one in ten by over 0.04 eV (9%). Its effect on the mass differed by under 4% of the mass for nine in ten."], "members": [{"member": "1.56% of the As sites (3.4×10²⁰ cm⁻³)", "r²SCAN": 0.176, "TASK": 0.188, "LAK": 0.19}, {"member": "3.12% of the As sites (6.9×10²⁰ cm⁻³)", "HSE06": 0.194, "r²SCAN": 0.198, "TASK": 0.208, "LAK": 0.211}, {"member": "3.7% of the As sites (8.1×10²⁰ cm⁻³)", "HSE06": 0.202, "r²SCAN": 0.204, "TASK": 0.213, "LAK": 0.216}, {"member": "6.25% of the As sites (1.4×10²¹ cm⁻³)", "HSE06": 0.235, "r²SCAN": 0.234, "TASK": 0.238, "LAK": 0.249}], "agreement": {"margin": 0.02, "all methods": {"on_each_member's_sign": {"agree": 4, "disagree": 0}, "on_each_pair's_order": {"agree": 4, "disagree": 0, "too_close_to_tell": 2}}, "TASK against r²SCAN": {"on_each_member's_sign": {"agree": 4, "disagree": 0}, "on_each_pair's_order": {"agree": 4, "disagree": 0, "too_close_to_tell": 2}, "mean_difference": 0.00875, "mean_absolute_difference_as_percent_of_the_mean_size": 4.3, "mean_absolute_difference_in_changes_between_members_as_percent_of_their_mean_size": 13.9}, "LAK against r²SCAN": {"on_each_member's_sign": {"agree": 4, "disagree": 0}, "on_each_pair's_order": {"agree": 5, "disagree": 0, "too_close_to_tell": 1}, "mean_difference": 0.0135, "mean_absolute_difference_as_percent_of_the_mean_size": 6.7, "mean_absolute_difference_in_changes_between_members_as_percent_of_their_mean_size": 5.6}, "HSE06 against r²SCAN": {"on_each_member's_sign": {"agree": 3, "disagree": 0}, "on_each_pair's_order": {"agree": 2, "disagree": 0, "too_close_to_tell": 1}, "mean_difference": -0.00167, "mean_absolute_difference_as_percent_of_the_mean_size": 1.1, "mean_absolute_difference_in_changes_between_members_as_percent_of_their_mean_size": 13.9}}}, {"quantity": "the electrons' optical mass over that of the undoped host's rigid bands with as many, less one, in %", "methods_and_checks": ["Plane-wave PAW calculations in VASP 6.6.1 (our patched build) of ordered supercells with the undoped lattice, on r²SCAN's structures (with rVV10 in a layered host), with no spin–orbit coupling. Our own script unfolds their bands onto the host's. Between two shapes of cell, for 120 donors and acceptors in r²SCAN, the dopant's effect on the Fermi level differed by a median of 0.006 eV (2% of its depth), and for one in ten by over 0.04 eV (9%). Its effect on the mass differed by under 4% of the mass for nine in ten."], "members": [{"member": "1.56% of the As sites (3.4×10²⁰ cm⁻³)", "r²SCAN": 0.0, "TASK": 0.0, "LAK": 0.0}, {"member": "3.12% of the As sites (6.9×10²⁰ cm⁻³)", "HSE06": 0.0, "r²SCAN": 0.0, "TASK": 0.0, "LAK": 0.0}, {"member": "3.7% of the As sites (8.1×10²⁰ cm⁻³)", "HSE06": -1.0, "r²SCAN": 0.0, "TASK": 0.0, "LAK": 0.0}, {"member": "6.25% of the As sites (1.4×10²¹ cm⁻³)", "HSE06": 0.0, "r²SCAN": 1.0, "TASK": 0.0, "LAK": 1.0}], "agreement": {"margin": 8.0, "all methods": {"on_each_member's_sign": {"agree": 0, "disagree": 0, "too_close_to_tell": 4}, "on_each_pair's_order": {"agree": 0, "disagree": 0, "too_close_to_tell": 6}}, "TASK against r²SCAN": {"on_each_member's_sign": {"agree": 0, "disagree": 0, "too_close_to_tell": 4}, "on_each_pair's_order": {"agree": 0, "disagree": 0, "too_close_to_tell": 6}, "mean_difference": -0.25, "mean_absolute_difference_as_percent_of_the_mean_size": null, "mean_absolute_difference_in_changes_between_members_as_percent_of_their_mean_size": null}, "LAK against r²SCAN": {"on_each_member's_sign": {"agree": 0, "disagree": 0, "too_close_to_tell": 4}, "on_each_pair's_order": {"agree": 0, "disagree": 0, "too_close_to_tell": 6}, "mean_difference": 0.0, "mean_absolute_difference_as_percent_of_the_mean_size": null, "mean_absolute_difference_in_changes_between_members_as_percent_of_their_mean_size": null}, "HSE06 against r²SCAN": {"on_each_member's_sign": {"agree": 0, "disagree": 0, "too_close_to_tell": 3}, "on_each_pair's_order": {"agree": 0, "disagree": 0, "too_close_to_tell": 3}, "mean_difference": -0.667, "mean_absolute_difference_as_percent_of_the_mean_size": null, "mean_absolute_difference_in_changes_between_members_as_percent_of_their_mean_size": null}}}, {"quantity": "the rise of the vertical absorption edge with electrons, at the undoped lattice, in eV", "methods_and_checks": ["Plane-wave PAW calculations in VASP 6.6.1 (our patched build) of ordered supercells with the undoped lattice, on r²SCAN's structures (with rVV10 in a layered host), with no spin–orbit coupling. Our own script unfolds their bands onto the host's. None of these functionals has the carriers' dynamical screening, which narrows a real doped crystal's gap, and only the hybrid has part of their exchange. The rise of the absorption edge, or of the Fermi level over the valence edge, missed our check: for 10 donors in oxides and GaN, HSE06's was always above the measured one, by a median of 0.24 eV, or 82%, and the meta-GGAs' by 0.23 to 0.29 eV. It had the right order in 39 of the 41 pairs of one lab's samples that differ by over 0.05 eV."], "members": [{"member": "1.56% of the As sites (3.4×10²⁰ cm⁻³)", "r²SCAN": 0.652, "TASK": 0.567, "LAK": 0.499}, {"member": "3.12% of the As sites (6.9×10²⁰ cm⁻³)", "HSE06": 0.77, "r²SCAN": 0.79, "TASK": 0.69, "LAK": 0.624}, {"member": "3.7% of the As sites (8.1×10²⁰ cm⁻³)", "HSE06": 0.788, "r²SCAN": 0.82, "TASK": 0.727, "LAK": 0.646}, {"member": "6.25% of the As sites (1.4×10²¹ cm⁻³)", "HSE06": 0.896, "r²SCAN": 0.934, "TASK": 0.868, "LAK": 0.742}], "agreement": {"margin": 0.03, "all methods": {"on_each_member's_sign": {"agree": 4, "disagree": 0}, "on_each_pair's_order": {"agree": 5, "disagree": 0, "too_close_to_tell": 1}}, "TASK against r²SCAN": {"on_each_member's_sign": {"agree": 4, "disagree": 0}, "on_each_pair's_order": {"agree": 5, "disagree": 0, "too_close_to_tell": 1}, "mean_difference": -0.086, "mean_absolute_difference_as_percent_of_the_mean_size": 10.8, "mean_absolute_difference_in_changes_between_members_as_percent_of_their_mean_size": 12.6}, "LAK against r²SCAN": {"on_each_member's_sign": {"agree": 4, "disagree": 0}, "on_each_pair's_order": {"agree": 5, "disagree": 0, "too_close_to_tell": 1}, "mean_difference": -0.171, "mean_absolute_difference_as_percent_of_the_mean_size": 21.4, "mean_absolute_difference_in_changes_between_members_as_percent_of_their_mean_size": 14.3}, "HSE06 against r²SCAN": {"on_each_member's_sign": {"agree": 3, "disagree": 0}, "on_each_pair's_order": {"agree": 2, "disagree": 0, "too_close_to_tell": 1}, "mean_difference": -0.03, "mean_absolute_difference_as_percent_of_the_mean_size": 3.5, "mean_absolute_difference_in_changes_between_members_as_percent_of_their_mean_size": 12.5}}}, {"quantity": "the change in the gap once the lattice is free, in eV", "methods_and_checks": ["Plane-wave PAW calculations in VASP 6.6.1 (our patched build) of ordered supercells with the undoped lattice, on r²SCAN's structures (with rVV10 in a layered host), with no spin–orbit coupling. Our own script unfolds their bands onto the host's. None of these functionals has the carriers' dynamical screening, which narrows a real doped crystal's gap, and only the hybrid has part of their exchange. The gap's narrowing by carriers missed our check: for Si in β-Ga₂O₃ and Zn in GaAs, HSE06 gave only about 12% of that inferred from measurements, and the meta-GGAs about 5%. For 11 isovalent dopants in tetrahedral hosts and In₂O₃, HSE06's change of gap, with the lattice free, always had the measured sign, and a median error of 0.02 eV, or 18% (15 to 34% in the meta-GGAs). It missed our check on the differences between one host's dopants. The array's shape matters. For 147 dopants in two shapes of cell, scaled to one concentration, r²SCAN's change of gap differed by a median of 0.012 eV (28% of it), and for one in ten by over 0.04 eV, or more than its own size. The edges are the host's own, at Γ and at Γ, and each is the mean of any states that the dopant splits, at one k-point of the cell. Its own states, a split-off one or another valley may lie further into the gap. To that is added the undoped host's change of gap, in r²SCAN, under the strain that would free the doped cell."], "members": [{"member": "3.12% of the As sites (6.9×10²⁰ cm⁻³)", "HSE06": -0.098, "r²SCAN": -0.087, "TASK": -0.105, "LAK": -0.099}, {"member": "3.7% of the As sites (8.1×10²⁰ cm⁻³)", "HSE06": -0.137, "r²SCAN": -0.102, "TASK": -0.111, "LAK": -0.113}, {"member": "6.25% of the As sites (1.4×10²¹ cm⁻³)", "HSE06": -0.154, "r²SCAN": -0.144, "TASK": -0.157, "LAK": -0.162}], "agreement": {"margin": 0.01, "all methods": {"on_each_member's_sign": {"agree": 3, "disagree": 0}, "on_each_pair's_order": {"agree": 2, "disagree": 0, "too_close_to_tell": 1}}, "r²SCAN against HSE06": {"on_each_member's_sign": {"agree": 3, "disagree": 0}, "on_each_pair's_order": {"agree": 3, "disagree": 0}, "mean_difference": 0.0187, "mean_absolute_difference_as_percent_of_the_mean_size": 14.4, "mean_absolute_difference_in_changes_between_members_as_percent_of_their_mean_size": 44.6}, "TASK against HSE06": {"on_each_member's_sign": {"agree": 3, "disagree": 0}, "on_each_pair's_order": {"agree": 2, "disagree": 0, "too_close_to_tell": 1}, "mean_difference": 0.00533, "mean_absolute_difference_as_percent_of_the_mean_size": 9.3, "mean_absolute_difference_in_changes_between_members_as_percent_of_their_mean_size": 58.9}, "LAK against HSE06": {"on_each_member's_sign": {"agree": 3, "disagree": 0}, "on_each_pair's_order": {"agree": 3, "disagree": 0}, "mean_difference": 0.005, "mean_absolute_difference_as_percent_of_the_mean_size": 8.5, "mean_absolute_difference_in_changes_between_members_as_percent_of_their_mean_size": 57.1}}}, {"quantity": "the lattice's mean linear strain over the dopants' density, in Å³", "methods_and_checks": ["r²SCAN in VASP 6.6.1 (our patched build): the stress of an ordered supercell, relaxed at the undoped lattice, over the host's stiffness. Against measured lattices, for 17 dopants in Si, Ge, diamond, GaAs, GaSb and two oxides, the median error in the strain over the dopants' density was 0.25 Å³, or 9%, with every sign right, which passed our check. In those oxides, Nb's in SrTiO₃ was 1% too large, and Sn's in In₂O₃ 37% too small. It has no layered host. "], "members": [{"member": "3.12% of the As sites (6.9×10²⁰ cm⁻³)", "r²SCAN": 7.01}, {"member": "3.7% of the As sites (8.1×10²⁰ cm⁻³)", "r²SCAN": 7.0}, {"member": "6.25% of the As sites (1.4×10²¹ cm⁻³)", "r²SCAN": 6.36}]}]}